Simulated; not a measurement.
{"material": "amorphous SiO₂/largely crystalline HfO₂ with an oxide layer of 75% Y and 25% Ge", "family": "dipole layers between amorphous silica and largely crystalline hafnia", "design": {"dopant": "Y", "codopant": "Ge", "share": 25}, "added_cations_1e14_per_cm2": {"Ge": 1.81, "Y": 5.44}, "method": "Learned potentials made this structure. NEP89 quenched the two films, and PET-MAD relaxed them, and then, with every mass set to 25 u, melted the middle of the stack at 5000 K, held it at 3200 K for 4.5 ps, cooled it to 1400 K in 9 ps and then to 100 K, and relaxed it. r²SCAN at 500 eV (PAW, Γ point, dipole correction) then relaxed it for up to 12 steps, towards 0.12 eV/Å. Atoms tagged 0 stayed where the potentials put them, and those tagged 2 moved as one body. The undoped stacks' and crystalline oxides' values were calculated beforehand in the DFT code, with the same PAW files. A threshold shift is the vacuum step of a blank, which is the same stack with a layer of HfO₂, less this stack's.", "check_against_measurements": "This method missed its check: for six elements, differences between mean shifts were 0.32 V off, where 0.25 was allowed and predicting no change gives 0.44. That supports a large change's direction, and not its size. The other quantities are unchecked. No measured shift was compared for Ge. Measured with Y alone, in other stacks: −0.14 V for 0.1 nm of its oxide, and −0.22 V for 0.7 nm (Zheng et al., IEEE Transactions on Electron Devices, 2022).", "limits": "There is no silicon channel, gate metal or fixed charge, and the layer was put at the interface by hand. The potentials have no explicit long-range electrostatics. PET-MAD's energies favour large dipoles more than r²SCAN's do, so it probably exaggerates differences between layers. The slab's free faces can set its gap. The melt's height is fixed by an assumed volume for each oxide, which the added thickness mostly repeats.", "note": "This is one small glass. Its step scatters from glass to glass by 0.6 to 1.2 V, depending on the layer, so only the mean of many is a prediction. A state's shares are as the DFT code divides it among the atoms, and another division would give other shares.", "zero_of_the_shifts": "The blank only adds HfO₂ to HfO₂, which should shift nothing, yet its vacuum step lies 0.26 ± 0.05 V from that of the stack with no layer, for an unknown cause. So the zero of these shifts is unsure by about that much, and those from the blank were mostly more negative than the measured ones.", "threshold_shift_of_all_cells_V": {"mean": -0.322, "standard_error": 0.075, "cells": 128, "mean_from_the_stack_with_no_layer": -0.057}, "r2SCAN": {"vacuum_step_hafnia_less_silica_eV": -0.584, "slab_gap_eV": 3.785, "highest_filled_state_shares": {"O": 0.95, "Si": 0.0, "Hf": 0.02, "Ge": 0.0, "Y": 0.03}, "lowest_empty_state_shares": {"O": 0.6, "Si": 0.1, "Hf": 0.01, "Ge": 0.22, "Y": 0.07}, "threshold_shift_V": -0.384, "largest_force_left_eV_per_angstrom": 0.085, "dopants": {"Ge": {"effective_coordination_number": 3.92, "oxygen_bond_angstrom": 1.758, "share_of_its_oxygens_on_Si": 0.62, "share_of_its_oxygens_on_Hf": 0.12}, "Y": {"effective_coordination_number": 5.11, "oxygen_bond_angstrom": 2.253, "share_of_its_oxygens_on_Si": 0.25, "share_of_its_oxygens_on_Hf": 0.67}}, "Si_O_Si_bridges": 41, "oxygens_on_one_Si": 14, "O_O_bonds": 0}, "structure_from_the_learned_potentials": {"cell_angstrom": [10.5, 10.5, 29.0], "elements": "O O O Si O O Si O O Si Si Si O O Si Si O Si O Si O Si Si Si O O Si O Si O O O Si Si O O Si O O Si O O Si O O O O O O O O O O Si O Si Si O O Si O O O O O O O O Si O O O O Hf Hf O O O O O O O O Hf Hf O O Hf O O O Hf O O O O Hf Hf O O O O Hf O Hf O O O Hf O Hf Hf O O O O O Hf Hf Hf O O O Hf Hf O O Hf O Hf O O O Hf O Hf O O O O Hf O Hf O O O O O Ge Y O Y O Y O O O O O Y O Y O Y Ge", "tags": "011011110011110001000010000011011101011110111101000011001110011110001010212112212221211212111111112222111222212212111221122122111222221121122211111111111111111111111", "positions_angstrom": [[9.99, 1.163, 5.218], [7.087, 0.486, 15.137], [5.45, 6.026, 14.388], [6.334, 0.602, 7.008], [10.28, 8.274, 9.135], [0.493, 5.494, 9.598], [9.746, 5.415, 10.654], [2.152, 0.356, 11.983], [8.33, 4.993, 7.711], [7.31, 4.896, 8.975], [0.118, 1.682, 9.142], [4.284, 8.745, 9.721], [8.304, 9.428, 10.452], [2.695, 3.706, 12.478], [10.016, 8.405, 7.599], [2.273, 7.023, 6.828], [2.165, 5.665, 5.93], [5.724, 6.398, 11.089], [5.89, 4.426, 8.294], [10.462, 2.546, 6.007], [2.137, 4.033, 8.0], [7.879, 7.685, 5.785], [3.893, 3.882, 11.273], [8.198, 4.75, 6.094], [9.816, 9.944, 7.098], [5.176, 10.099, 6.456], [4.969, 8.501, 6.678], [7.59, 0.715, 5.99], [6.164, 4.76, 15.187], [6.674, 6.153, 9.807], [8.616, 7.689, 7.222], [5.061, 4.96, 11.621], [3.183, 7.58, 16.907], [9.619, 8.455, 10.581], [2.608, 6.528, 8.353], [8.489, 4.498, 10.104], [9.007, 10.452, 5.773], [0.677, 2.794, 10.257], [2.979, 4.684, 10.229], [7.82, 0.336, 9.745], [4.874, 10.196, 10.238], [3.49, 7.952, 6.234], [6.381, 7.314, 13.885], [9.292, 6.931, 11.06], [9.103, 1.277, 9.516], [4.48, 2.402, 10.938], [8.546, 9.016, 5.021], [10.375, 4.717, 12.021], [6.987, 0.029, 8.373], [0.841, 7.789, 6.877], [8.214, 6.169, 5.251], [1.482, 3.083, 5.647], [4.6, 7.492, 10.704], [5.326, 0.974, 11.152], [6.249, 7.796, 5.94], [5.566, 3.624, 6.895], [2.001, 5.213, 9.08], [6.569, 7.045, 12.294], [1.09, 0.426, 9.438], [2.477, 4.132, 6.415], [10.492, 2.224, 7.59], [7.306, 3.974, 14.42], [6.854, 1.245, 10.67], [2.682, 9.012, 9.927], [6.837, 5.483, 16.526], [5.664, 2.043, 7.208], [4.088, 3.887, 6.267], [4.992, 8.235, 8.267], [1.625, 10.012, 10.715], [6.736, 4.058, 5.847], [2.309, 8.902, 16.59], [9.41, 3.754, 5.664], [3.593, 0.369, 21.965], [9.133, 0.306, 19.786], [2.181, 5.626, 22.45], [2.386, 3.97, 18.248], [2.427, 9.203, 20.164], [8.802, 2.128, 23.93], [8.803, 9.123, 23.931], [2.416, 5.571, 20.339], [1.066, 0.377, 22.165], [6.317, 3.878, 22.165], [0.744, 9.127, 23.977], [6.486, 5.326, 18.583], [10.097, 0.376, 23.557], [10.282, 9.08, 19.886], [10.273, 4.176, 18.214], [2.182, 9.126, 22.45], [2.385, 7.252, 18.396], [8.802, 5.628, 23.932], [4.953, 9.142, 19.906], [9.141, 3.827, 19.889], [10.464, 10.405, 14.923], [0.428, 2.49, 13.364], [4.89, 5.743, 19.727], [10.245, 7.176, 18.053], [3.851, 7.492, 19.874], [8.609, 6.885, 16.412], [8.845, 7.371, 21.972], [3.552, 9.124, 23.923], [8.845, 0.372, 21.974], [0.743, 2.127, 23.978], [3.76, 0.461, 19.837], [5.127, 3.576, 18.228], [1.277, 9.319, 18.363], [6.318, 0.379, 22.164], [3.592, 3.873, 21.967], [1.064, 3.876, 22.162], [4.845, 7.376, 23.552], [10.216, 5.682, 20.233], [7.433, 9.127, 22.458], [2.18, 2.127, 22.449], [7.746, 9.107, 20.196], [5.991, 2.126, 23.978], [7.661, 5.539, 20.303], [7.665, 3.695, 18.483], [10.184, 2.052, 19.75], [4.844, 0.375, 23.55], [10.097, 3.876, 23.556], [1.051, 5.604, 18.735], [2.512, 2.158, 20.346], [1.067, 7.376, 22.164], [6.318, 7.378, 22.167], [3.662, 3.811, 19.83], [4.845, 3.876, 23.551], [5.992, 5.626, 23.979], [5.575, 8.7, 14.18], [8.961, 0.236, 16.105], [7.763, 2.056, 20.422], [7.432, 2.127, 22.457], [3.55, 2.124, 23.92], [3.552, 5.628, 23.922], [0.745, 5.625, 23.976], [10.097, 7.375, 23.556], [9.879, 5.564, 15.65], [9.042, 7.396, 19.82], [3.594, 7.372, 21.965], [5.003, 2.089, 20.285], [2.438, 0.595, 18.221], [8.842, 3.875, 21.974], [7.432, 5.627, 22.459], [5.992, 9.128, 23.978], [6.454, 2.078, 18.907], [2.184, 2.613, 15.659], [7.562, 7.082, 18.331], [5.136, 0.657, 18.12], [5.374, 0.626, 12.708], [10.318, 0.119, 17.848], [5.644, 10.465, 14.308], [1.727, 0.736, 14.135], [9.551, 2.209, 16.251], [9.377, 3.722, 14.75], [8.31, 8.892, 16.702], [6.481, 9.18, 18.213], [2.939, 6.315, 15.958], [4.138, 0.524, 15.052], [7.794, 7.233, 14.613], [7.769, 0.587, 18.252], [4.849, 3.787, 15.461], [2.939, 4.542, 14.843], [4.666, 7.777, 17.586], [0.762, 2.274, 17.767], [0.344, 9.164, 11.368], [4.038, 1.969, 16.653], [0.93, 3.28, 11.921]]}, "structure_after_r2SCAN": {"cell_angstrom": [10.5, 10.5, 29.0], "elements": "O O O Si O O Si O O Si Si Si O O Si Si O Si O Si O Si Si Si O O Si O Si O O O Si Si O O Si O O Si O O Si O O O O O O O O O O Si O Si Si O O Si O O O O O O O O Si O O O O Hf Hf O O O O O O O O Hf Hf O O Hf O O O Hf O O O O Hf Hf O O O O Hf O Hf O O O Hf O Hf Hf O O O O O Hf Hf Hf O O O Hf Hf O O Hf O Hf O O O Hf O Hf O O O O Hf O Hf O O O O O Ge Y O Y O Y O O O O O Y O Y O Y Ge", "tags": "011011110011110001000010000011011101011110111101000011001110011110001010212112212221211212111111112222111222212212111221122122111222221121122211111111111111111111111", "positions_angstrom": [[9.99, 1.163, 5.218], [6.898, 0.117, 15.08], [5.323, 5.758, 14.2], [6.334, 0.602, 7.008], [10.252, 8.243, 9.132], [0.452, 5.484, 9.544], [9.742, 5.386, 10.645], [2.177, 0.322, 11.852], [8.33, 4.993, 7.711], [7.31, 4.896, 8.975], [0.095, 1.632, 9.109], [4.251, 8.696, 9.695], [8.291, 9.4, 10.454], [2.666, 3.591, 12.416], [10.016, 8.405, 7.599], [2.273, 7.023, 6.828], [2.165, 5.665, 5.93], [5.683, 6.334, 10.985], [5.89, 4.426, 8.294], [10.462, 2.546, 6.007], [2.137, 4.033, 8.0], [7.879, 7.685, 5.785], [3.863, 3.809, 11.215], [8.198, 4.75, 6.094], [9.816, 9.944, 7.098], [5.176, 10.099, 6.456], [4.969, 8.501, 6.678], [7.59, 0.715, 5.99], [5.966, 4.42, 14.924], [6.68, 6.197, 9.72], [8.616, 7.689, 7.222], [5.075, 4.859, 11.446], [3.057, 7.223, 16.655], [9.603, 8.425, 10.586], [2.608, 6.528, 8.353], [8.459, 4.488, 10.116], [9.007, 10.452, 5.773], [0.694, 2.736, 10.181], [2.907, 4.658, 10.242], [7.805, 0.308, 9.756], [4.842, 10.143, 10.184], [3.49, 7.952, 6.234], [6.245, 7.059, 13.781], [9.312, 6.901, 11.082], [9.082, 1.258, 9.517], [4.435, 2.32, 10.895], [8.546, 9.016, 5.021], [10.4, 4.634, 11.956], [6.987, 0.029, 8.373], [0.841, 7.789, 6.877], [8.214, 6.169, 5.251], [1.482, 3.083, 5.647], [4.533, 7.419, 10.652], [5.284, 0.902, 11.124], [6.249, 7.796, 5.94], [5.566, 3.624, 6.895], [1.975, 5.213, 9.072], [6.529, 6.93, 12.196], [1.048, 0.354, 9.346], [2.477, 4.132, 6.415], [10.492, 2.224, 7.59], [7.065, 3.622, 14.095], [6.821, 1.198, 10.676], [2.647, 8.956, 9.844], [6.724, 5.047, 16.268], [5.664, 2.043, 7.208], [4.088, 3.887, 6.267], [4.992, 8.235, 8.267], [1.608, 9.968, 10.622], [6.736, 4.058, 5.847], [2.158, 8.522, 16.311], [9.41, 3.754, 5.664], [3.567, -0.046, 21.689], [9.078, -0.107, 19.525], [2.154, 5.211, 22.174], [2.358, 3.575, 17.924], [2.39, 8.815, 19.91], [8.775, 1.712, 23.653], [8.777, 8.708, 23.655], [2.37, 5.147, 20.051], [1.039, -0.038, 21.888], [6.29, 3.463, 21.889], [0.717, 8.712, 23.7], [6.421, 4.898, 18.319], [10.071, -0.039, 23.281], [10.237, 8.66, 19.592], [10.224, 3.77, 17.96], [2.155, 8.711, 22.174], [2.286, 6.906, 18.156], [8.776, 5.213, 23.656], [4.92, 8.725, 19.638], [9.094, 3.42, 19.621], [10.276, 10.067, 14.626], [0.389, 2.33, 13.242], [4.831, 5.355, 19.436], [10.145, 6.711, 17.778], [3.796, 7.1, 19.602], [8.547, 6.493, 16.206], [8.818, 6.956, 21.696], [3.525, 8.709, 23.647], [8.819, -0.043, 21.698], [0.716, 1.712, 23.702], [3.73, 0.052, 19.579], [5.071, 3.162, 17.971], [1.235, 8.971, 18.112], [6.291, -0.036, 21.888], [3.566, 3.458, 21.691], [1.038, 3.461, 21.886], [4.818, 6.961, 23.276], [10.18, 5.276, 19.976], [7.407, 8.712, 22.181], [2.153, 1.712, 22.173], [7.706, 8.692, 19.921], [5.964, 1.712, 23.702], [7.62, 5.126, 20.024], [7.617, 3.28, 18.216], [10.128, 1.639, 19.492], [4.818, -0.04, 23.274], [10.071, 3.461, 23.28], [0.994, 5.203, 18.468], [2.471, 1.762, 20.056], [1.04, 6.96, 21.888], [6.292, 6.963, 21.89], [3.603, 3.412, 19.553], [4.818, 3.461, 23.275], [5.965, 5.211, 23.703], [5.38, 8.41, 14.069], [8.844, -0.137, 15.903], [7.719, 1.638, 20.148], [7.405, 1.712, 22.18], [3.524, 1.709, 23.644], [3.525, 5.212, 23.645], [0.718, 5.21, 23.7], [10.071, 6.96, 23.28], [9.75, 5.136, 15.382], [8.979, 6.982, 19.55], [3.568, 6.957, 21.689], [4.968, 1.683, 20.025], [2.39, 0.203, 17.972], [8.816, 3.46, 21.698], [7.406, 5.212, 22.182], [5.965, 8.714, 23.702], [6.408, 1.668, 18.644], [2.008, 2.139, 15.515], [7.47, 6.662, 18.066], [5.07, 0.255, 17.865], [5.339, 0.473, 12.652], [10.26, -0.258, 17.579], [5.471, 10.163, 14.194], [1.593, 0.418, 13.988], [9.397, 1.837, 16.03], [9.134, 3.33, 14.526], [8.306, 8.504, 16.538], [6.418, 8.778, 17.926], [2.74, 5.945, 15.756], [3.943, 0.193, 14.876], [7.655, 6.975, 14.5], [7.714, 0.179, 17.995], [4.624, 3.484, 15.218], [2.615, 4.132, 14.766], [4.549, 7.428, 17.289], [0.672, 1.871, 17.498], [0.341, 9.151, 11.339], [3.922, 1.626, 16.487], [0.918, 3.179, 11.847]]}, "run_times": ["melt and quench of 2 cells with the learned potential PET-MAD, 64 runs (165 atoms): 2,286 to 6,324 s each on 4 vCPUs (AMD EPYC, Intel Xeon).", "r²SCAN relaxation, 128 runs (165 atoms): 93 to 1,275 s each on 16 vCPUs (AMD EPYC, Intel Xeon).", "HSE06 single point, 4 runs (165 atoms): 415 to 929 s each on 16 vCPUs (AMD EPYC, Intel Xeon)."]}